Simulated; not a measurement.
{"material": "amorphous SiO₂/largely crystalline HfO₂ with an oxide layer of Na", "family": "dipole layers between amorphous silica and largely crystalline hafnia", "design": {"dopant": "Na", "codopant": null, "share": 50}, "added_cations_1e14_per_cm2": {"Na": 7.26}, "method": "Learned potentials made this structure. NEP89 quenched the two films, and PET-MAD relaxed them, and then, with every mass set to 25 u, melted the middle of the stack at 5000 K, held it at 3200 K for 4.5 ps, cooled it to 1400 K in 9 ps and then to 100 K, and relaxed it. r²SCAN at 500 eV (PAW, Γ point, dipole correction) then relaxed it for up to 12 steps, towards 0.12 eV/Å. Atoms tagged 0 stayed where the potentials put them, and those tagged 2 moved as one body. The undoped stacks' and crystalline oxides' values were calculated beforehand in the DFT code, with the same PAW files. A threshold shift is the vacuum step of a blank, which is the same stack with a layer of HfO₂, less this stack's.", "check_against_measurements": "This method missed its check: for six elements, differences between mean shifts were 0.32 V off, where 0.25 was allowed and predicting no change gives 0.44. That supports a large change's direction, and not its size. The other quantities are unchecked. No measured shift was compared for Na.", "limits": "There is no silicon channel, gate metal or fixed charge, and the layer was put at the interface by hand. The potentials have no explicit long-range electrostatics. PET-MAD's energies favour large dipoles more than r²SCAN's do, so it probably exaggerates differences between layers. The slab's free faces can set its gap. The melt's height is fixed by an assumed volume for each oxide, which the added thickness mostly repeats.", "note": "This is one small glass. Its step scatters from glass to glass by 0.6 to 1.2 V, depending on the layer, so only the mean of many is a prediction. A state's shares are as the DFT code divides it among the atoms, and another division would give other shares.", "zero_of_the_shifts": "The blank only adds HfO₂ to HfO₂, which should shift nothing, yet its vacuum step lies 0.26 ± 0.05 V from that of the stack with no layer, for an unknown cause. So the zero of these shifts is unsure by about that much, and those from the blank were mostly more negative than the measured ones.", "threshold_shift_of_all_cells_V": {"mean": -1.595, "standard_error": 0.097, "cells": 127, "mean_from_the_stack_with_no_layer": -1.33}, "r2SCAN": {"vacuum_step_hafnia_less_silica_eV": 0.065, "slab_gap_eV": 4.061, "highest_filled_state_shares": {"Si": 0.03, "O": 0.93, "Hf": 0.02, "Na": 0.02}, "lowest_empty_state_shares": {"Si": 0.28, "O": 0.65, "Hf": 0.0, "Na": 0.07}, "threshold_shift_V": -2.04, "largest_force_left_eV_per_angstrom": 0.101, "dopants": {"Na": {"effective_coordination_number": 3.59, "oxygen_bond_angstrom": 2.33, "share_of_its_oxygens_on_Si": 0.91, "share_of_its_oxygens_on_Hf": 0.32}}, "Si_O_Si_bridges": 41, "oxygens_on_one_Si": 14, "O_O_bonds": 0}, "structure_from_the_learned_potentials": {"cell_angstrom": [10.5, 10.5, 28.0], "elements": "Si Si O O O Si O Si Si O O Si O O Si O O O O O O Si O O Si Si Si Si O O O Si O O O O Si O Si O O O O O Si O O O Si O O Si O Si O O Si O O O Si O Si O O O O O Si O Si O O O O Hf O Hf O Hf O O Hf O Hf Hf O O Hf O O O Hf O Hf O Hf O O O Hf O Hf O Hf Hf O Hf O O O O O O O O O O O O Hf O O O O Hf Hf O O Hf O O O Hf Hf Hf O Hf O O Hf O O O Na Na Na O Na O Na Na Na O Na O", "tags": "011011000100011110110110101111011001110111111100100100111010000011000100212111112222122221121212211111221112212111212121221212121222212221112211111111111111", "positions_angstrom": [[5.265, 9.789, 6.172], [7.514, 5.81, 9.233], [0.853, 6.803, 13.723], [4.364, 3.748, 6.576], [8.542, 5.175, 10.323], [1.092, 5.467, 12.774], [2.082, 4.79, 7.227], [4.171, 7.804, 8.185], [0.012, 1.104, 6.898], [5.708, 8.759, 11.836], [4.382, 6.175, 7.904], [0.307, 8.926, 5.907], [2.952, 1.602, 7.382], [6.558, 1.776, 13.255], [8.998, 9.688, 10.803], [9.416, 3.111, 15.398], [7.96, 6.844, 16.901], [5.263, 8.869, 7.549], [10.015, 3.054, 10.997], [10.231, 0.412, 11.05], [6.665, 4.502, 8.697], [5.384, 7.536, 10.924], [1.786, 2.93, 9.105], [0.81, 10.486, 6.01], [0.23, 1.761, 11.799], [8.231, 9.89, 6.144], [0.638, 7.612, 15.219], [6.9, 6.207, 15.771], [2.627, 5.162, 12.393], [1.839, 1.931, 11.685], [0.596, 0.721, 8.397], [5.577, 2.385, 12.22], [0.341, 4.306, 13.543], [3.448, 6.298, 5.536], [4.139, 8.991, 5.246], [7.724, 0.009, 10.356], [2.941, 0.73, 11.474], [6.393, 2.9, 10.825], [2.056, 1.378, 8.715], [2.671, 9.954, 12.338], [9.421, 8.502, 9.668], [1.935, 8.587, 15.323], [6.578, 6.877, 9.992], [4.817, 3.762, 12.717], [10.038, 4.563, 10.339], [4.448, 1.353, 11.631], [1.498, 8.148, 5.116], [10.365, 4.466, 8.703], [0.264, 3.012, 14.519], [6.758, 9.815, 5.485], [2.825, 8.132, 7.326], [5.617, 3.593, 9.579], [8.307, 6.558, 7.996], [2.994, 7.885, 5.719], [4.237, 7.99, 9.777], [2.864, 0.508, 9.803], [4.108, 4.883, 11.798], [8.932, 0.849, 6.535], [9.034, 8.965, 12.212], [9.318, 9.075, 5.218], [3.603, 5.219, 6.796], [0.397, 2.699, 6.788], [4.455, 2.186, 7.183], [5.073, 0.924, 6.346], [4.317, 4.35, 10.224], [0.392, 5.586, 11.282], [5.297, 2.321, 8.582], [10.45, 8.149, 7.325], [1.056, 3.74, 7.897], [4.794, 6.336, 11.855], [9.045, 8.014, 8.155], [8.076, 9.159, 7.577], [2.125, 5.609, 22.824], [3.885, 9.753, 17.199], [9.12, 5.609, 22.821], [9.135, 8.492, 17.397], [7.384, 9.6, 17.245], [3.823, 5.845, 18.738], [2.03, 7.018, 18.977], [7.359, 0.614, 18.745], [9.113, 2.8, 22.88], [2.119, 0.358, 22.83], [0.371, 1.65, 22.458], [0.375, 0.397, 20.875], [9.287, 3.014, 17.444], [9.127, 9.488, 21.361], [9.125, 0.36, 22.832], [0.37, 3.123, 21.072], [3.872, 6.899, 22.457], [5.877, 7.477, 15.679], [5.78, 7.042, 18.813], [5.622, 8.049, 22.884], [7.43, 5.856, 18.718], [5.618, 0.358, 22.817], [2.213, 8.46, 17.491], [7.38, 0.392, 20.874], [2.123, 4.236, 21.353], [6.588, 4.924, 16.855], [8.955, 4.44, 19.04], [2.142, 1.746, 18.911], [5.509, 3.217, 17.627], [5.617, 9.758, 19.184], [9.118, 4.234, 21.355], [7.358, 5.645, 20.874], [0.43, 5.804, 18.71], [3.886, 0.629, 18.743], [9.122, 1.68, 18.998], [5.615, 4.239, 21.357], [2.125, 2.801, 22.881], [9.261, 7.04, 18.888], [2.122, 8.051, 22.882], [0.69, 6.948, 16.761], [2.179, 9.727, 19.194], [3.961, 1.977, 17.131], [7.377, 8.369, 21.072], [5.616, 1.767, 19.067], [5.618, 5.607, 22.835], [9.094, 9.712, 19.186], [3.86, 0.39, 20.869], [0.417, 4.332, 17.352], [5.623, 9.48, 21.353], [5.615, 2.799, 22.881], [2.141, 4.491, 19.214], [3.873, 8.365, 21.064], [0.352, 1.753, 17.196], [3.867, 1.65, 22.45], [2.135, 3.11, 17.355], [3.869, 3.113, 21.056], [5.653, 4.501, 19.223], [7.372, 6.898, 22.458], [0.375, 8.369, 21.062], [0.377, 5.646, 20.869], [7.365, 3.119, 21.062], [0.384, 0.521, 18.793], [0.375, 6.903, 22.452], [2.124, 9.487, 21.355], [3.876, 5.642, 20.873], [5.494, 8.484, 17.424], [0.392, 9.579, 17.346], [3.816, 7.243, 17.281], [7.368, 1.652, 22.453], [9.127, 8.049, 22.884], [3.792, 4.456, 17.28], [7.322, 2.25, 17.248], [7.519, 3.465, 14.309], [1.048, 0.282, 15.244], [4.011, 8.578, 13.607], [1.658, 2.816, 15.308], [7.162, 10.174, 12.852], [7.444, 5.664, 14.416], [5.561, 10.358, 10.036], [8.266, 2.0, 9.787], [8.517, 7.246, 13.379], [9.684, 8.312, 15.263], [0.806, 8.802, 12.203], [10.443, 1.777, 13.414]]}, "structure_after_r2SCAN": {"cell_angstrom": [10.5, 10.5, 28.0], "elements": "Si Si O O O Si O Si Si O O Si O O Si O O O O O O Si O O Si Si Si Si O O O Si O O O O Si O Si O O O O O Si O O O Si O O Si O Si O O Si O O O Si O Si O O O O O Si O Si O O O O Hf O Hf O Hf O O Hf O Hf Hf O O Hf O O O Hf O Hf O Hf O O O Hf O Hf O Hf Hf O Hf O O O O O O O O O O O O Hf O O O O Hf Hf O O Hf O O O Hf Hf Hf O Hf O O Hf O O O Na Na Na O Na O Na Na Na O Na O", "tags": "011011000100011110110110101111011001110111111100100100111010000011000100212111112222122221121212211111221112212111212121221212121222212221112211111111111111", "positions_angstrom": [[5.265, 9.789, 6.172], [7.508, 5.814, 9.232], [0.845, 6.597, 13.469], [4.364, 3.748, 6.576], [8.524, 5.171, 10.328], [1.13, 5.239, 12.626], [2.082, 4.79, 7.227], [4.171, 7.804, 8.185], [0.012, 1.104, 6.898], [5.661, 8.724, 11.849], [4.382, 6.175, 7.904], [0.307, 8.926, 5.907], [2.952, 1.602, 7.382], [6.505, 1.594, 13.212], [8.946, 9.617, 10.771], [9.447, 2.874, 15.186], [7.946, 6.493, 16.58], [5.263, 8.869, 7.549], [9.901, 2.935, 10.867], [10.185, 0.307, 10.874], [6.665, 4.502, 8.697], [5.36, 7.504, 10.929], [1.8, 2.933, 9.096], [0.81, 10.486, 6.01], [0.152, 1.644, 11.636], [8.231, 9.89, 6.144], [0.665, 7.337, 14.959], [6.947, 5.848, 15.402], [2.669, 4.947, 12.327], [1.753, 1.885, 11.544], [0.596, 0.721, 8.397], [5.583, 2.299, 12.186], [0.37, 4.075, 13.37], [3.448, 6.298, 5.536], [4.139, 8.991, 5.246], [7.657, -0.108, 10.302], [2.892, 0.707, 11.436], [6.425, 2.808, 10.8], [2.056, 1.378, 8.715], [2.603, 9.956, 12.335], [9.414, 8.427, 9.669], [1.982, 8.286, 15.034], [6.563, 6.869, 9.992], [4.924, 3.718, 12.703], [9.98, 4.471, 10.293], [4.378, 1.367, 11.585], [1.498, 8.148, 5.116], [10.365, 4.466, 8.703], [0.283, 2.759, 14.314], [6.758, 9.815, 5.485], [2.825, 8.132, 7.326], [5.659, 3.559, 9.584], [8.307, 6.558, 7.996], [2.994, 7.885, 5.719], [4.224, 7.982, 9.775], [2.864, 0.461, 9.766], [4.168, 4.806, 11.786], [8.932, 0.849, 6.535], [9.028, 8.913, 12.182], [9.318, 9.075, 5.218], [3.603, 5.219, 6.796], [0.397, 2.699, 6.788], [4.455, 2.186, 7.183], [5.073, 0.924, 6.346], [4.362, 4.305, 10.213], [0.451, 5.418, 11.156], [5.297, 2.321, 8.582], [10.45, 8.149, 7.325], [1.056, 3.74, 7.897], [4.755, 6.299, 11.839], [9.045, 8.014, 8.155], [8.076, 9.159, 7.577], [2.202, 5.154, 22.461], [3.981, 9.327, 16.828], [9.198, 5.154, 22.458], [9.177, 8.098, 17.083], [7.435, 9.213, 16.891], [3.909, 5.408, 18.382], [2.114, 6.588, 18.635], [7.427, 0.197, 18.398], [9.191, 2.344, 22.517], [2.197, -0.097, 22.467], [0.449, 1.195, 22.095], [0.453, -0.058, 20.512], [9.361, 2.605, 17.181], [9.204, 9.032, 20.998], [9.203, -0.095, 22.469], [0.448, 2.668, 20.709], [3.95, 6.443, 22.094], [5.899, 7.096, 15.298], [5.841, 6.599, 18.477], [5.7, 7.593, 22.521], [7.486, 5.423, 18.363], [5.695, -0.097, 22.454], [2.303, 8.048, 17.172], [7.458, -0.064, 20.511], [2.201, 3.781, 20.99], [6.653, 4.514, 16.439], [9.01, 4.015, 18.712], [2.218, 1.313, 18.575], [5.586, 2.781, 17.242], [5.686, 9.319, 18.828], [9.195, 3.779, 20.992], [7.436, 5.19, 20.511], [0.503, 5.408, 18.382], [3.966, 0.199, 18.386], [9.196, 1.24, 18.692], [5.693, 3.783, 20.994], [2.202, 2.345, 22.518], [9.321, 6.601, 18.534], [2.2, 7.596, 22.52], [0.751, 6.566, 16.424], [2.281, 9.297, 18.842], [4.02, 1.55, 16.778], [7.454, 7.914, 20.709], [5.684, 1.338, 18.696], [5.695, 5.151, 22.472], [9.147, 9.278, 18.837], [3.938, -0.066, 20.506], [0.5, 3.928, 17.061], [5.701, 9.025, 20.99], [5.692, 2.344, 22.518], [2.242, 4.052, 18.857], [3.951, 7.91, 20.701], [0.421, 1.345, 16.86], [3.945, 1.194, 22.087], [2.22, 2.71, 17.059], [3.947, 2.658, 20.693], [5.742, 4.052, 18.84], [7.449, 6.443, 22.096], [0.453, 7.914, 20.699], [0.454, 5.191, 20.506], [7.442, 2.664, 20.699], [0.462, 0.102, 18.445], [0.453, 6.447, 22.089], [2.202, 9.031, 20.992], [3.954, 5.187, 20.51], [5.576, 8.049, 17.086], [0.467, 9.154, 17.044], [3.893, 6.818, 16.94], [7.446, 1.197, 22.09], [9.205, 7.593, 22.521], [3.874, 4.036, 16.917], [7.413, 1.826, 16.908], [7.554, 3.201, 14.223], [1.228, 0.012, 14.92], [3.968, 8.487, 13.588], [1.706, 2.473, 15.001], [7.169, 9.997, 12.968], [7.556, 5.376, 14.046], [5.498, 10.297, 10.096], [8.214, 1.843, 9.652], [8.58, 7.02, 13.098], [9.705, 8.008, 14.996], [0.814, 8.657, 12.04], [10.358, 1.562, 13.224]]}, "run_times": ["melt and quench of 2 cells with the learned potential PET-MAD, 64 runs (156 atoms): 2,113 to 5,849 s each on 4 vCPUs (AMD EPYC, Intel Xeon).", "r²SCAN relaxation, 127 runs (156 atoms): 108 to 734 s each on 16 vCPUs (AMD EPYC, Intel Xeon).", "HSE06 single point, 4 runs (156 atoms): 373 to 751 s each on 16 vCPUs (AMD EPYC, Intel Xeon)."]}